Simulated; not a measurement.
{"step": "CCCC(C)O* → CCCCC* + O*", "face": "η₂-CuAl(001)", "about": "Part of a network of reactions for the thermal atomic layer deposition of CuAl on itself. The slab was cut from the crystal at rev-vdW-DF2's lattice (a = 12.064, b = 4.085, c = 6.914 Å), and is 11.3 Å thick, with its lowest 70% of atoms held and Al and Cu outermost. That cell is monoclinic, with β = 124.9°. In rev-vdW-DF2 it had the lowest surface energy of 43 endings of 6 low-index faces that aren't polar, each in its smallest cell, at chemical potentials midway between those of the film's equilibria with its two neighbouring solids. In rev-vdW-DF2's tests of this slab with Cl, CO and an adatom, a finer k-mesh than the energies' moved an energy of adsorption by up to 0.02 eV (1.6%), a wider cell (where the site was the same) by 0.01 eV (1.1%), and more held layers by 0.05 eV (3.6%), where the percentages are of those energies' mean size. The film is taken to be this form of the crystal, though it may grow in another, or be amorphous.", "method": "Plane-wave PAW DFT in our DFT code. rev-vdW-DF2 made the structures and vibrations, from starts that learned potentials proposed, and r²SCAN+rVV10, optB88-vdW and RPBE are single points on those structures. optB88-vdW is close kin to rev-vdW-DF2, so their agreement shows little, and RPBE has no dispersion, so it binds large fragments too weakly. A star marks what is adsorbed. Each fragment is alone in its cell on a clean face, where a film that grows is crowded and rough. Energies are electronic, with no zero-point energy unless they say so. The slab is Al60Cu55, with its lowest 80 atoms held, in a cell of 1.23 nm² by 27.5 Å, with a dipole correction. Its k-mesh is 2×2 shifted for structures and 3×3 shifted for energies, which are extrapolated from a Gaussian smearing of 0.2 eV. Each energy had a search for lower electronic states. rev-vdW-DF2's also tested for a magnet, and the other methods have spin only where it found one. Wavenumbers are with the slab held still, so by the reduced mass the stretch of a bond to one of its atoms is too low, by up to about half where that atom is much the lighter. Reactants and products are each at their lowest found, and apart, from runs that aren't among those timed here. Atoms count as bonded within 1.22 times the sum of their covalent radii plus 0.1 Å, and hollows of different stacking aren't told apart.", "search": "The learned potential PET-MAD began 18 scans and 40 guesses with the bonds half made, and refined the lowest, which it also tried at 24 other places. Another learned potential climbed from 32 copies of the lowest tops. DFT tried 4 of the lowest paths, and a lower one may exist. Moves between sites and conformers are taken to be faster than the step. One calculator jumped between all these structures, which is the likely cause of any warning on its trajectory's energy.", "known_errors": ["Against 15 barriers of small molecules on Ru, Rh, Ir and NiAl, derived from measurements (three are those of functionals that match molecular beams, one of them RPBE), the mean absolute error was 0.41 eV (46% of the mean size) in rev-vdW-DF2, 0.50 (55%) in r²SCAN+rVV10, 0.35 (39%) in optB88-vdW and 0.16 (18%) in RPBE. On average rev-vdW-DF2 put the 7 from the gas 0.56 eV (77%) too low, the 5 splittings on the surface 0.29 eV (31%) too low and the 3 recombinations 0.28 eV (22%) too high. In rev-vdW-DF2, 29 differences between them of over 0.2 eV (0.87 on average) were 58% off, and 86% had the right sign. So rev-vdW-DF2 missed our pass mark (0.2 eV and 25%, with differences under 50% off and 85% right in sign). RPBE met it. Trends between faces are barely tested. No measured case had a halogen, a precursor or a large ligand, or was on Mo or a silicide.", "No measured case had B, Si, P, a bare cluster or a C–C scission, and the error in an energy of formation grows with each atom.", "A random 162 steps were searched again on PET-MAD alone, about three times as hard and from another seed. In rev-vdW-DF2 its top was over 0.1 eV lower (about 14% of a typical barrier) in 24, and that much higher in 11. Only 10 of the lower ones were converged saddles that lead to the products, and those were at most 0.5 eV lower.", "As a test of the program alone, VASP made r²SCAN+rVV10 single points on the same structures for 1099 steps of smaller fragments without spin. Its barriers differed from our DFT code's by a mean 0.004 eV (0.6% of their mean size), and by at most 0.03."], "outcome": "The top is a saddle that was converged on DFT's forces, with a negative curvature along its mode. DFT relaxations from its two sides gave the structures before and after it. Those could stop at 0.05 eV/Å, so either may be a shelf and no true minimum.", "top_above_the_reactants_eV": {"rev-vdW-DF2": 1.18, "r²SCAN+rVV10": 1.2, "optB88-vdW": 1.16, "RPBE": 1.33, "range": "0.17 eV, 14% of their mean size (0.04 eV without RPBE)"}, "reaction_energy_eV": {"rev-vdW-DF2": -0.74, "r²SCAN+rVV10": -0.49, "optB88-vdW": -0.97, "RPBE": -0.92, "range": "0.48 eV, 62% of their mean size (0.48 eV without RPBE)", "signs": "agree"}, "rates": {"about": "By transition-state theory, at kT/h over the highest in free energy of the top and the two sides, with no tunnelling, diffusion or count of equivalent paths. Where two fragments meet, a constant is per site, and is to be multiplied by both coverages. The adsorbate's atoms vibrate harmonically on a rigid slab, with imaginary modes and those under 50 cm⁻¹ raised to that, which understates the entropy of what is loosely bound.", "°C": [200, 300, 400], "forward": {"rev-vdW-DF2_zero_point_change_to_the_top_eV": -0.08, "rev-vdW-DF2_prefactor_over_the_top_at_300_°C_per_s": "1.8e+13", "log10_rate_constant_per_s": {"rev-vdW-DF2": [1.4, 3.5, 5.0], "r²SCAN+rVV10": [1.2, 3.4, 4.9], "optB88-vdW": [1.6, 3.7, 5.2], "RPBE": [-0.1, 2.3, 4.0], "range": [1.7, 1.4, 1.2], "range_without_RPBE": [0.4, 0.3, 0.3]}}, "backward": {"rev-vdW-DF2_zero_point_change_to_the_top_eV": -0.02, "rev-vdW-DF2_prefactor_over_the_top_at_300_°C_per_s": "4.1e+12", "log10_rate_constant_per_s": {"rev-vdW-DF2": [-7.7, -4.1, -1.6], "r²SCAN+rVV10": [-5.1, -2.0, 0.2], "optB88-vdW": [-9.9, -6.0, -3.2], "RPBE": [-11.1, -7.0, -4.1], "range": [6.0, 5.0, 4.3], "range_without_RPBE": [4.8, 4.0, 3.4]}}}, "in_rev-vdW-DF2": {"apart": {"CCCC(C)O*": "C to 2 Al; C to 1 Al (×3); C to 1 Al and 2 Cu; O to 1 Al", "CCCCC*": "C to 2 Al (×2); C to 1 Al (×3)", "O*": "O to 2 Al"}, "along_the_path": {"before": {"eV_against_the_top_on_the_structures_mesh": -0.33, "parting_C4–O6_Å": 1.42, "bonded": "C to 1 Al and 1 Cu; C to 1 Al (×3); C to 2 Al and 2 Cu; O to 2 Al"}, "top": {"eV_against_the_top_on_the_structures_mesh": 0.0, "parting_C4–O6_Å": 1.85, "bonded": "C to 1 Al and 1 Cu; C to 1 Al (×2); C to 2 Al; C to 2 Al and 2 Cu; O to 2 Al"}, "after": {"eV_against_the_top_on_the_structures_mesh": -1.61, "parting_C4–O6_Å": 3.51, "bonded": "C to 1 Al and 1 Cu; C to 1 Al (×2); C to 1 Al and 2 Cu; O to 2 Al"}}, "at_the_top": {"bonds_to_the_slab_Å": {"C1–Al(s)": [1.93], "C1–Cu(s)": [2.16], "C2–Al(s)": [2.41], "C3–Al(s)": [2.04], "C4–Al(s)": [2.52, 2.53], "C5–Cu(s)": [1.95, 2.21], "C5–Al(s)": [2.01, 2.25], "O6–Al(s)": [1.81, 1.83]}, "own_bonds_Å": {"C1–C2": 1.28, "C2–C3": 1.36, "C3–C4": 1.37, "C4–C5": 1.35}, "bader_charge_e": -4.17, "bader_charges_e": {"C1": -0.73, "C2": -0.41, "C3": -0.36, "C4": -0.05, "C5": -1.17, "O6": -1.45}, "work_function_eV": {"clean": 4.09, "with_it": 4.64}, "d_band_centre_of_the_bonded_atoms_when_clean_eV": -3.6, "largest_move_of_a_slab_atom_Å": 1.28, "wavenumbers_cm-1": "386i 147 214 245 275 305 320 385 422 466 489 534 570 630 982 1246 1481 1795", "structure_Å": "C1 0.00 0.00 1.34; C2 1.18 -0.32 1.74; C3 2.46 -0.75 1.89; C4 3.46 0.08 1.48; C5 3.64 1.23 0.78; O6 5.08 -0.83 1.47; Cu(s) -0.26 -1.63 -0.04; Al(s) -1.36 0.71 0.18; Al(s) 2.29 -1.65 0.07; Al(s) 5.64 0.35 0.22; Cu(s) 3.47 0.63 -1.34; Al(s) 2.13 2.33 0.05; Cu(s) 4.73 2.67 0.05; Al(s) 5.33 -2.44 0.64"}}, "notes_on_the_results": {"doubts": ["CCCC(C)O* moves an atom of the slab by 0.96 Å, so it doesn't simply lie on the face as that was cut.", "The top moves an atom of the slab by 1.28 Å, so it doesn't simply lie on the face as that was cut."]}, "run_times": ["a search for a fragment's poses with the learned potential PET-MAD (121 atoms): 670 s on 16 vCPUs (AMD EPYC).", "a search for a step's saddles with the learned potential PET-MAD (121 atoms): 1,511 s on 16 vCPUs (Intel Xeon).", "rev-vdW-DF2 search for a saddle and its ends in our DFT code, with the learned potential PET-MAD choosing the steps, 2 runs (121 atoms): 780 to 1,117 s each on 16 vCPUs (AMD EPYC).", "rev-vdW-DF2 relaxation of a slab in our DFT code (115 atoms): 109 s on 16 vCPUs (Intel Xeon).", "rev-vdW-DF2 single point on a slab in our DFT code, with a search for lower electronic states, 3 runs (115 to 121 atoms): 61 to 696 s each on 16 vCPUs (AMD EPYC, Intel Xeon).", "r²SCAN+rVV10 single point on a slab in our DFT code, with a search for lower electronic states, 2 runs (115 to 121 atoms): 171 to 455 s each on 16 vCPUs (AMD EPYC, Intel Xeon).", "optB88-vdW single point on a slab in our DFT code, with a search for lower electronic states, 2 runs (115 to 121 atoms): 112 to 266 s each on 16 vCPUs (Intel Xeon).", "RPBE single point on a slab in our DFT code, with a search for lower electronic states, 2 runs (115 to 121 atoms): 43 to 56 s each on 16 vCPUs (AMD EPYC).", "searches for saddles and their ends with a learned potential, and not DFT (121 atoms): 11 s on one shared H100.", "rev-vdW-DF2 force constants of an adsorbate by finite differences in our DFT code (121 atoms): 1,415 s on 16 vCPUs (AMD EPYC)."]}